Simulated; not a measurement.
{"formula": "LuSc3(BO3)4", "space_group": "P-1", "property": "spin–orbit splittings at the band edges", "method": {"name": "r²SCAN with spin–orbit coupling", "program": "dft", "known_error": "In our tests on 11 semiconductors with no atom heavier than tellurium, r²SCAN's split-off energies were typically 5% under the measured ones (in Carrier and Wei, arXiv:cond-mat/0403409), while its gaps are usually too narrow, and its spin splittings have had only one test against measurement (Sakano et al., arXiv:1205.3005)."}, "notes": ["The bands, and so the gap, were made self-consistent with spin–orbit coupling, with no atom moved.", "The crystal has an inversion, which with time reversal keeps every level twofold, so no band's spins are split.", "r²SCAN puts lutetium's filled 4f level too high, so it may form the valence top here or mix into it, where a real crystal's doesn't.", "Coordinates of k are in the reciprocal axes of the conventional cell.", "The remaining notes are on the crystal's structure and ground state.", "The gap in r²SCAN is typically 20 to 30% too narrow, by our tests."], "caution": "The crystal's structure or ground state is in some doubt; see the notes after the results.", "structure": {"cell": {"a": 4.799, "b": 5.865, "c": 7.589, "alpha": 104.85, "beta": 90.05, "gamma": 90.03}, "sites": [["Lu", "1a", 0, 0, 0], ["Sc", "1b", 0, 0, 0.5], ["Sc", "1e", 0.5, 0.5, 0], ["Sc", "1h", 0.5, 0.5, 0.5], ["B", "2i", 0.0018, 0.4951, 0.7473], ["B", "2i", 0.4982, 0.9977, 0.2562], ["O", "2i", 0.1439, 0.3538, 0.6021], ["O", "2i", 0.1491, 0.6323, 0.8919], ["O", "2i", 0.2121, 0.9985, 0.2595], ["O", "2i", 0.286, 0.4974, 0.2506], ["O", "2i", 0.3525, 0.8541, 0.6058], ["O", "2i", 0.3669, 0.1487, 0.8896]], "relaxed_in": "r²SCAN", "starting_structure": "a guess, made by putting other elements into another crystal's structure, and relaxing or resizing it with learned potentials"}, "values": {"r²SCAN_gap_without_the_coupling_eV": 4.74, "r²SCAN_gap_with_the_coupling_eV": 4.69, "valence_top_at": "zone-boundary point k = (0.5, −0.5, 0)", "conduction_bottom_at": "zone-boundary point k = (0.5, −0.5, 0)", "valence_spin_splitting_meV": 0, "valence_spin_splitting_coefficient_α_eV_Å": 0, "conduction_spin_splitting_meV": 0, "conduction_spin_splitting_coefficient_α_eV_Å": 0}, "ground_state": {"method": "r²SCAN", "program": "dft", "energy_above_hull_meV_per_atom": 6, "magnetic_order": "none"}, "notes_on_the_results": {"notes": ["Without the coupling, neither edge is a threefold level that lies clear of the other bands, so no split-off energy is given.", "The remaining notes are on the crystal's structure and ground state.", "Learned potentials relaxed some other structures of this formula and put them higher, and DFT didn't calculate them, so one may still be lower."]}, "run_times": {"this_property": ["r²SCAN+SOC single point with band energies (20 atoms, 48 k-points, with a search for the band edges over many further k-points): 19 s on 16 vCPUs (AMD EPYC)."]}}